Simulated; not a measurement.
{"formula": "AuZnGa4", "space_group": "P222", "property": "electric field gradients and quadrupole couplings", "method": {"name": "r²SCAN", "program": "dft", "known_error": "These runs use's own PAW data, which differ from the ground state's."}, "notes": ["The gradients are for atoms at rest. Vzz is the tensor's principal value of largest size. A coupling is the size of eQVzz/h, for the isotope's tabulated quadrupole moment Q (Stone, IAEA, INDC(NDS)-0833, 2021). A site's number counts its element's sites in the structure's order.", "Spin–orbit coupling is left out, which can move the gradients at and beside Au. In our tests it moved some heavy elements' by next to nothing, and Bi's in Bi₂Se₃ by over half."], "caution": "Some of these results are doubtful; see the notes after them.", "values": {"sites": {"Au1": {"Vzz_1e21_V_per_m2": 6.74, "asymmetry": 0.95, "Vzz_axis": "along b", "isotope": "197Au", "quadrupole_coupling_size_MHz": 89.1, "highest_NQR_line_MHz": 50.8}, "Au2": {"Vzz_1e21_V_per_m2": -7.21, "asymmetry": 0.97, "isotope": "197Au", "quadrupole_coupling_size_MHz": 95.4, "highest_NQR_line_MHz": 54.7}, "Zn1": {"Vzz_1e21_V_per_m2": -0.96, "asymmetry": 0.25, "isotope": "67Zn", "quadrupole_coupling_size_MHz": 2.83, "highest_NQR_line_MHz": 0.84}, "Zn2": {"Vzz_1e21_V_per_m2": -5.59, "asymmetry": 0.04, "isotope": "67Zn", "quadrupole_coupling_size_MHz": 16.5, "highest_NQR_line_MHz": 4.94}, "Ga1": {"Vzz_1e21_V_per_m2": 3.24, "asymmetry": 0.7, "isotope": "69Ga", "quadrupole_coupling_size_MHz": 13.4, "highest_NQR_line_MHz": 7.22}, "Ga2": {"Vzz_1e21_V_per_m2": -8.5, "asymmetry": 0.44, "isotope": "69Ga", "quadrupole_coupling_size_MHz": 35.1, "highest_NQR_line_MHz": 18.1}}}, "structure": {"cell": {"a": 5.526, "b": 6.152, "c": 6.159}, "sites": [["Au", "1a", 0, 0, 0], ["Au", "1g", 0, 0.5, 0.5], ["Zn", "1b", 0.5, 0, 0], ["Zn", "1c", 0, 0.5, 0], ["Ga", "4u", 0.2494, 0.1543, 0.6504], ["Ga", "4u", 0.332, 0.337, 0.2249]], "relaxed_in": "r²SCAN", "starting_structure": "a calculated one from the Alexandria database"}, "ground_state": {"method": "r²SCAN", "program": "dft", "energy_above_hull_meV_per_atom": 133, "magnetic_order": "none"}, "notes_on_the_results": {"notes": ["At Au1, a coarser mesh of k-points changes the gradient by 7%.", "At Au2, a coarser mesh of k-points changes the gradient by 6%.", "By Löwdin's projections in the DFT code, Au1's d orbitals hold 9.59 electrons, and dxy + dx²−y² − (dxz + dyz)/2 − dz² is −0.06, with z along the axis of Vzz; Au2's d orbitals hold 9.52 electrons, and dxy + dx²−y² − (dxz + dyz)/2 − dz² is +0.03, with z along the axis of Vzz. These counts move charge from anions to cations, so they compare only between sites with like neighbours, and to about 0.03 electron. A positive imbalance makes Vzz more positive, but uneven p orbitals, which aren't counted, often outweigh it.", "The gradient at Au1 and Au2 is less sure than the known error says. Those of linear gold(I) were 11 to 38% too small, and those of square-planar gold(III) up to 1.9 mm/s off, most of all where the measured one is near zero.", "At Zn1, Zn2, Ga1 and Ga2, a coarser mesh of k-points may change the gradient by up to a quarter, or by 0.04 × 10²¹ V/m² where it is small.", "Where the asymmetry is near 1, Vzz's sign and axis say little."]}, "run_times": {"this_property": ["r²SCAN single point with electric field gradients (12 atoms, 896 k-points): 2.7 min on 4 vCPUs (Intel Xeon).", "r²SCAN single point with electric field gradients on a coarser k-mesh as a check (12 atoms, 420 k-points): 74 s on 4 vCPUs (Intel Xeon).", "r²SCAN single point (12 atoms, 384 k-points): 2.6 min on 4 vCPUs (Intel Xeon).", "Together these used 26 vCPU-minutes."]}}